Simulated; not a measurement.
{"formula": "SmIr2Ge2", "space_group": "P4/nmm", "property": "pair of antisites", "of": {"defect": "Ge and Ir on each other's sites", "charge": 0}, "method": {"name": "r²SCAN supercell, relaxed in a fixed cell", "program": "our DFT code", "known_error": "It wasn't checked against measurement; in our tests larger cells changed it by up to 0.52 eV, and may change it by more where the two atoms aren't neighbours or leave their sites."}, "notes": ["Two nearby atoms of unlike elements, from among Ge, Ir and Sm, were exchanged in a supercell of 50 atoms that repeats every 9.5 Å, and all atoms were relaxed in the fixed cell.", "An element's sites are numbered in the order in which the structure lists them.", "The values leave out spin–orbit coupling.", "The remaining notes are on the crystal's structure and ground state.", "Sm is calculated as trivalent, with its 4f electrons held in the core, so their moment and levels are left out. Its PAW file is pslibrary's, regenerated with an added f projector that was set by agreement with VASP.", "The ground state's values with spin–orbit coupling are our DFT code's without it, plus the changes that VASP finds in r²SCAN, since our DFT code can't add it with our PAW files that hold 4f electrons in the core."], "values": {"energy_to_exchange_two_nearby_atoms_eV": 1.77}, "structure": {"origin_choice": 2, "cell": {"a": 4.233, "c": 10.055}, "sites": [["Sm", "2c", 0.25, 0.25, 0.2545], ["Ir", "2a", 0.75, 0.25, 0], ["Ir", "2c", 0.25, 0.25, 0.6277], ["Ge", "2b", 0.75, 0.25, 0.5], ["Ge", "2c", 0.25, 0.25, 0.8686]], "relaxed_in": "r²SCAN", "starting_structure": "a calculated one from the Materials Project"}, "ground_state": {"method": "r²SCAN", "program": "our DFT code", "energy_above_hull_meV_per_atom": 0, "magnetic_order_without_4f_moments": "none"}, "notes_on_the_results": {"notes": ["The cheapest pair that stays exchanged is Ge1–Ir2 (2.48 Å), whose exchange takes 1.77 eV.", "The mean distance to the atoms that were nearest to each site goes from 2.48 to 2.58 Å with Ir on Ge1's site (1 Ge and 3 Ir, which end at 2.40 to 2.66 Å) and from 2.46 to 2.53 Å with Ge on Ir2's site (1 Ir and 4 Ge, which end at 2.40 to 2.63 Å).", "A learned potential (PET-OMat) gave DFT its first guesses, and found no other low minimum by pushing the atoms around this pair, leaving aside any in which it goes back. Also relaxed: Ge2–Ir2 (2.42 Å), 0.79 eV higher; Ge1–Ir1 (5.03 Å), 1.39 eV higher; Ir1–Sm (5.38 Å), 3.83 eV higher; Ir2–Sm (3.75 Å), 5.84 eV higher. Part of that comparison is only on the relaxation's coarser k-points. Ir2–Sm (3.22 Å) and Ir1–Sm (3.32 Å) don't count, since on relaxing one of the two atoms goes back to its own site. Further pairs were relaxed only with that potential, which puts Ge2–Ir1 (2.50 Å), Ge1–Sm (3.25 Å) and Ge2–Sm (3.24 Å) higher, though it can misrank them."]}, "run_times": {"this_property": ["The learned potential PET-OMat, relaxations of a supercell with an antisite pair, 2 runs (50 atoms): 40 s (8 defect positions) and 55 s (2 defect positions) on 16 vCPUs (AMD EPYC).", "Our DFT code, r²SCAN relaxation in a fixed cell, 10 runs (50 atoms, 18 k-points): from 57 s (5 steps) to 4.1 min (24 steps) on 16 vCPUs (AMD EPYC), summing to 17 min.", "Our DFT code, r²SCAN single point, 18 runs (50 atoms): from 47 s (18 k-points, spin-polarised) to 5.6 min (180 k-points) on 16 vCPUs (AMD EPYC), summing to 30 min.", "Our DFT code, r²SCAN single point, 2 runs (10 atoms): 14 s (90 k-points) and 1.7 min (900 k-points) on 4 vCPUs (AMD EPYC).", "Together these used 13 vCPU-hours.", "Its runs, timed or not, include those on the perfect crystal."]}}